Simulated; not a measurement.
{"formula": "LiCrGe2O6", "space_group": "P2_1/c", "property": "relaxed structure and ground state", "method": {"name": "r²SCAN+rVV10", "program": "dft", "in_general": "The crystal is relaxed with density functional theory in a plane-wave PAW code, using r²SCAN+rVV10, with spin. That is r²SCAN, a meta-GGA functional, with the nonlocal rVV10 term for dispersion forces. DFT starts from a learned potential's guess (PET-MAD or PET-OMat) where that lies near the starting structure, and from the starting structure too where the guess goes far. A few collinear magnetic orders are tried wherever a moment survives, and the relaxation keeps the starting symmetry unless such an order lowers it. All this is at 0 K, for perfectly ordered crystals, without zero-point energy, spin–orbit coupling or a Hubbard U."}, "caution": "Some of these results are doubtful; see the notes after them.", "values": {"volume_Å3_per_atom": 10.69, "density_g_per_cm3": 4.66, "formation_energy_eV_per_atom": -2.106, "cohesive_energy_eV_per_atom": 5.16, "band_gap_eV": 3.07, "least_direct_gap_eV": 3.07, "magnetic_order": "antiferromagnetic", "net_spin_moment_μB_per_formula_unit": 0.0, "largest_atomic_spin_moment_μB": 2.35}, "structure": {"cell": {"a": 9.514, "b": 8.687, "c": 5.309, "beta": 103.04}, "sites": [["Li", "4e", 0.2423, 0.0113, 0.4571], ["Cr", "4e", 0.2483, 0.6603, 0.4566], ["Ge", "4e", 0.0557, 0.1585, 0.8283], ["Ge", "4e", 0.4529, 0.1551, 0.2298], ["O", "4e", 0.114, 0.1839, 0.1659], ["O", "4e", 0.1329, 0.5054, 0.2396], ["O", "4e", 0.135, 0.6675, 0.7371], ["O", "4e", 0.3573, 0.6655, 0.1785], ["O", "4e", 0.3814, 0.2059, 0.4973], ["O", "4e", 0.3854, 0.5272, 0.6687]], "relaxed_in": "r²SCAN+rVV10", "starting_structure": "a measured one from the Crystallography Open Database", "before_relaxation": {"space_group": "P2_1/c", "cell": {"a": 9.52, "b": 8.719, "c": 5.341, "beta": 103.15}, "sites": [["Li", "4e", 0.2429, 0.0141, 0.4639], ["Cr", "4e", 0.2487, 0.6599, 0.4614], ["Ge", "4e", 0.0542, 0.1584, 0.8246], ["Ge", "4e", 0.4532, 0.1556, 0.2266], ["O", "4e", 0.1129, 0.1891, 0.1577], ["O", "4e", 0.1308, 0.5072, 0.2447], ["O", "4e", 0.1359, 0.6679, 0.7409], ["O", "4e", 0.3573, 0.6675, 0.1841], ["O", "4e", 0.3824, 0.2094, 0.4903], ["O", "4e", 0.3858, 0.5259, 0.6688]]}}, "measured": ["Measured at 295 K: a = 9.520 Å, b = 8.719 Å, c = 5.341 Å and β = 103.15° (Redhammer et al., Acta Crystallographica C, 2008; COD 2016855). The relaxed volume is 1.0% smaller. In the measured cell, the relaxed fractional coordinates put every atom within 0.07 Å of its measured place."], "notes_on_the_results": {"notes": ["Relaxed LiCrGe₂O₆: space group P2_1/c, 40 atoms in the primitive cell, 10.69 Å³ per atom, 4.66 g/cm³", "Neighbours: Li has 6 O at 2.01 to 2.30 Å [LiO₆ octahedron, uneven bonds, angles 75 to 113°]. Cr has 6 O at 1.91 to 2.05 Å [CrO₆ octahedron, angles 81 to 99°]. Ge1 and Ge2 have 4 O at 1.71 to 1.77 Å [GeO₄ tetrahedron, angles 101 to 118°]. O1 and O5 have 2 Ge at 1.75 to 1.77 Å (122 to 126° apart) and 1 Li at 2.13 to 2.30 Å. O2 has 1 Ge at 1.72 Å, 1 Cr at 1.94 Å and 1 Li at 2.01 Å. O3 and O4 have 1 Ge at 1.76 to 1.77 Å, 2 Cr at 1.99 to 2.05 Å and 1 Li at 2.07 to 2.09 Å. O6 has 1 Ge at 1.71 Å, 1 Cr at 1.91 Å (Ge–O–Cr 148°) and 1 Li at 2.29 Å. The shortest Li–Ge distance is 2.85 Å, Li–Cr 3.03 Å, Cr–Cr 3.08 Å, Ge–Ge 3.09 Å and Cr–Ge 3.21 Å.", "Formation energy: −2.106 eV per atom, from bcc Li (space group Im-3m), antiferromagnetic bcc Cr (space group Im-3m), Ge (space group Fd-3m) and O₂ molecules.", "Magnetism: antiferromagnetic, with no net moment. Spins are opposed in all of the Cr–Cr pairs at 3.08 Å. The spins form alternating (1 0 −1) layers, 2.5 Å apart. The moments within atomic spheres, whose radii are about 0.4 of each atom's shortest bond and so grow with it, are Cr ±2.35 μB.", "This is the lowest state found from 15 collinear starts. On the structure relaxed from parallel spins, rougher runs with fewer k-points give the states these energies in meV per Cr, by the share of Cr–Cr pairs that are opposed: none at 3.09 Å, none at 5.46 Å and all at 5.58 Å, −0.5; half at 3.09 Å, none at 5.46 Å and all at 5.58 Å, −0.3; half at 3.09 Å, all at 5.46 Å and all at 5.58 Å, −0.1; none at 3.09 Å, all at 5.46 Å and all at 5.58 Å, −0.1; this order (all at 3.09 Å, all at 5.46 Å and all at 5.58 Å), 0.0; parallel, 0. With each relaxed and with the full k-points, this state lies 0.8 meV per Cr below parallel spins. The order that is lowest in the list has no final run to set against this one, so the pattern of the opposed spins is in doubt. The list leaves out further states, from +0.1 up.", "Band gap (r²SCAN+rVV10): 3.07 eV, direct, at Γ. The valence bands are as high at the zone-boundary point k = (0.5, 0, −0.5), to within 0.01 eV. Here k is in the reciprocal axes of the conventional cell."], "on_the_method": {"caveats": ["The order that is lowest in the list has no final run to set against this one, so the pattern of the opposed spins is in doubt."]}}, "run_times": {"this_calculation": ["r²SCAN+rVV10 single point, 20 runs (spin-polarised): from 7 s (40 atoms, 16 k-points, light settings) to 1.9 min (40 atoms, 96 k-points) on 16 vCPUs, summing to 7.9 min.", "r²SCAN+rVV10 single point (40 atoms, 16 k-points, light settings): 18 s on 4 vCPUs (Intel Xeon).", "r²SCAN+rVV10 relaxation, 2 runs (40 atoms, 24 k-points, spin-polarised): 24 s (5 steps) and 34 s (7 steps) on 16 vCPUs (AMD EPYC).", "r²SCAN+rVV10 single point with band energies, 2 runs (40 atoms, 96 k-points, spin-polarised): 88 s (bands at 40 k-points) and 2.5 min (bands at 66 k-points) on 16 vCPUs.", "Together these used 3.4 vCPU-hours."]}}